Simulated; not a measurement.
{"formula": "InB5O8(OH)2", "space_group": "C2", "property": "Pockels effect", "method": {"name": "r²SCAN perturbation theory for χ⁽²⁾, the Raman tensors, the Born charges and the vibrations at Γ, in a clamped cell at 0 K and at low optical frequency", "program": "The DFT code, with our own scripts for combining those by Veithen, Gonze and Ghosez's formula", "known_error": "The error of these figures isn't known, since our tests against measurement counted no such run."}, "notes": ["The groups that contain hydrogen are held in one orientation here. In a real crystal such groups often turn or are disordered, which can average their share of the effect away.", "The remaining notes are on the crystal's structure and ground state.", "The gap in r²SCAN is typically 20 to 30% too narrow, by our tests."], "caution": "Some of these results are doubtful; see the notes after them.", "structure": {"cell": {"a": 4.377, "b": 7.856, "c": 8.594, "beta": 104}, "sites": [["In", "2a", 0, 0.0009, 0], ["H", "4c", 0.2197, 0.4819, 0.4248], ["B", "2b", 0, 0.7451, 0.5], ["B", "4c", 0.0966, 0.6725, 0.2246], ["B", "4c", 0.1129, 0.343, 0.22], ["O", "4c", 0.1403, 0.646, 0.3953], ["O", "4c", 0.1831, 0.5116, 0.1558], ["O", "4c", 0.2289, 0.3207, 0.819], ["O", "4c", 0.2395, 0.7075, 0.8501], ["O", "4c", 0.2466, 0.8525, 0.6037]], "relaxed_in": "r²SCAN", "starting_structure": "a calculated one from the Materials Cloud three-dimensional crystals database, as copied in the data set Massive Atomic Diversity"}, "values": {"largest_r_pm_per_V": null, "largest_n3r_pm_per_V": null, "largest_n3r_over_the_permittivity_along_the_field_pm_per_V": null}, "ground_state": {"method": "r²SCAN", "program": "dft", "energy_above_hull_meV_per_atom": 0, "magnetic_order": "none"}, "notes_on_the_results": {"notes": ["This run failed a check, so its figures are only in these notes, as calculated, and aren't given as values. Most of the result comes from the ions, and a proton lies in a short hydrogen bond. Harmonic vibrations describe such a bond poorly, since they leave out the proton's zero-point motion and tunnelling.", "The electrons' response keeps r²SCAN's own gap, which is about 5.4 eV on its k-mesh, though a mesh can miss the band edges. The cell is clamped, as above its acoustic resonances, so the part that a piezoelectric strain adds is left out.", "r in pm/V, with its electrons' and its ions' parts in brackets, and x along a, y along b and z normal to both: r₂₂ = −2.14 (−0.22, −1.92), r₅₂ = −0.47 (−0.12, −0.34), r₆₃ = −0.34 (−0.12, −0.22), r₃₂ = +0.30 (+0.17, +0.13), r₁₂ = −0.30 (−0.03, −0.27), r₆₁ = −0.28 (−0.03, −0.25), and the other independent entries are smaller.", "The largest coefficient for any polarisation of the light and direction of the field is 2.14 pm/V, for light polarised along b and a field along b. The clamped permittivity along that field is 10.5.", "Of that coefficient, taken as positive, the electrons give +0.22 pm/V and the ions +1.92. The ions' largest parts come from the vibrations at 2085 cm⁻¹ (+0.43 pm/V, with its kinetic energy 91% on H), 692 cm⁻¹ (+0.39 pm/V, with 74% on O and 16% on B) and 401 cm⁻¹ (+0.34 pm/V, with 78% on O and 17% on B).", "The electrons' refractive index n at low frequency is 1.703 for light polarised at θ = 75° from z and φ = 0° from x; 1.713 at θ = 15° from z and φ = 180° from x; 1.756 along b (x lies along a, and z is normal to a and b). A field E changes the refractive index n by −n³rE/2.", "The product n³r reaches 11.6 pm/V, for about the same light and field as r.", "The ratio of n³r to the clamped permittivity along the field reaches 1.10 pm/V, for about the same light and field as r.", "A proton lies in a short hydrogen bond, which harmonic vibrations describe poorly, so the ions' part is rough."]}, "run_times": {"this_property": ["r²SCAN DFPT Raman tensors and χ⁽²⁾ with their ground state (18 atoms, 32 k-points, further k-points of its own for the field's response): 43 s on 16 vCPUs (AMD EPYC).", "r²SCAN DFPT Γ-point phonons, permittivity and Born charges with their ground state (18 atoms, 75 k-points, further k-points of its own for the field's response): 39 s on 16 vCPUs (AMD EPYC).", "Together these used 22 vCPU-minutes."]}}